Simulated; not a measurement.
{"formula": "InTiF6", "space_group": "P-1", "property": "dielectric response", "method": {"name": "r²SCAN+U (U = 1.4 eV on Ti) finite displacements for the vibrations and the Born charges, by forces and Berry phases, and HSE06 perturbation theory for the electronic permittivity, at 0 K, in its magnetic order", "program": "dft", "known_error": "In our tests of this method on magnetic insulators in which HSE06 gave a value, most of them with a U, the electronic permittivity was typically 5% from the measured one (12 crystals, whose mean errors reached 10%), and the static one typically 7% (15, many measured at room temperature, whose mean errors reached 21%)."}, "notes": ["Perturbation theory here doesn't take r²SCAN with spin, so the electronic permittivity is HSE06's, on the same structure.", "The indices and the reflectance, at normal incidence, hold well below the gap and above the vibrations, and the polarisability is by Clausius and Mossotti's relation. A single permittivity is a mean over directions, and the single index and the reflectance follow from the mean electronic permittivity. The principal indices are listed lowest first, and the birefringence is their spread.", "Tensors have x along a and y in the plane of a and b, and a Born tensor is that of the atom at its site's listed position, with a row for each direction of the field. An element's sites are numbered in the structure's order.", "The listed frequencies are harmonic, at Γ and transverse, with each degenerate set given once. Stability away from Γ wasn't calculated.", "The remaining notes are on the crystal's structure and ground state.", "In our tests on five chlorides and bromides, the gap in r²SCAN with a U was up to 1.5 eV too narrow. We have tested no fluoride, whose gap may be several eV too narrow.", "r²SCAN+U can choose the wrong magnetic order, or give one to a crystal that really has none.", "A U can give moments to a compound with one d electron that really has none, as it does the metal SrVO₃, and VO₂, whose ions really pair.", "With a U, an order of the d orbitals can distort a crystal far more than it really does."], "caution": "The crystal's structure or ground state is in some doubt; see the notes after the results.", "values": {"static_permittivity": 6.33, "electronic_permittivity": 2.22, "ionic_permittivity": 4.11, "refractive_index": 1.49, "principal_refractive_indices": [1.484, 1.486, 1.502], "birefringence": 0.018, "reflectance_below_the_gap": 0.039, "electronic_polarisability_Å3_per_formula_unit": 7.82, "static_permittivity_tensor": [[6.81, -0.02, 0.51], [-0.02, 5.71, -0.43], [0.51, -0.43, 6.48]], "electronic_permittivity_tensor": [[2.21, 0, 0], [0, 2.21, 0], [0, 0, 2.26]], "born_charges_e": [{"site": "In", "mean": 3.39, "tensor": [[3.35, -0.31, 0.01], [0.29, 3.31, -0.03], [0.02, -0.03, 3.5]]}, {"site": "Ti", "mean": 3.59, "tensor": [[3.6, 0.36, 0.14], [-0.38, 3.42, -0.13], [0.08, -0.16, 3.75]]}, {"site": "F1", "mean": -1.13, "tensor": [[-0.72, 0.09, 0.06], [0.11, -1.48, -0.65], [0.08, -0.63, -1.21]]}, {"site": "F2", "mean": -1.19, "tensor": [[-1.47, 0.31, -0.68], [0.33, -0.87, 0.32], [-0.66, 0.3, -1.23]]}, {"site": "F3", "mean": -1.16, "tensor": [[-1.29, -0.43, 0.56], [-0.4, -1.02, 0.41], [0.53, 0.43, -1.18]]}], "infrared_active_frequencies_cm-1": [133, 136, 160, 190, 194, 212, 345, 363, 372, 498, 508, 515], "permittivity_that_each_adds": [0.74, 0.45, 0.54, 0.32, 0.31, 0.28, 0.14, 0.13, 0.03, 0.38, 0.35, 0.43], "other_optical_frequencies_cm-1": [81, 111, 203, 221, 245, 267, 280, 447, 610], "highest_polar_longitudinal_frequency_cm-1": 664}, "structure": {"cell": {"a": 5.186, "b": 5.232, "c": 5.61, "alpha": 63.3, "beta": 62.69, "gamma": 60.95}, "sites": [["In", "1a", 0, 0, 0], ["Ti", "1h", 0.5, 0.5, 0.5], ["F", "2i", 0.1274, 0.7396, 0.7493], ["F", "2i", 0.2637, 0.6277, 0.2514], ["F", "2i", 0.3813, 0.1345, 0.7393]], "relaxed_in": "r²SCAN+U (U = 1.4 eV on Ti)", "starting_structure": "a calculated one from the Alexandria database"}, "ground_state": {"method": "r²SCAN+U", "program": "dft", "energy_above_hull_meV_per_atom": 4, "magnetic_order": "ferromagnetic", "kind_of_order_is_decided_in_this_method": false}, "notes_on_the_results": {"notes": ["Of the 4.11 that the ions add to the mean permittivity, 0.74 comes from the vibration at 133 cm⁻¹ (kinetic energy 87% F and 11% In), 0.54 from that at 160 cm⁻¹ (72% F and 26% In) and 0.45 from that at 136 cm⁻¹ (90% F). The polar vibrations' mean frequency, weighted by what each adds and taken over inverse squares, is 187 cm⁻¹.", "The lowest optical vibration's kinetic energy is 100% F, and the highest one's 100% F.", "The structure's symmetry forbids piezoelectricity.", "For comparison, the crystal was relaxed again and calculated wholly in PBEsol, with a U of 4 eV on Ti. Its volume there is 4.5% larger. Its gap on the k-mesh is then 2.57 eV. That gives a mean electronic permittivity of 2.36 and a static one of 6.43, with the lowest vibration at 66 cm⁻¹. That relaxation, and any run in PBEsol with phonons or Berry phases, count in this record's times, but not in its values.", "The remaining notes are on the crystal's structure and ground state.", "The crystal's relaxation began in space group R-3 with 8 atoms in the primitive cell, and didn't keep that symmetry.", "The magnetic order is undecided, since the lowest states are too close to rank with confidence.", "The gap depends on the order: in r²SCAN+U and on the same k-points, another state, with opposed spins and no net moment, has a gap that is 0.14 eV wider."]}, "run_times": {"this_property": ["r²SCAN+U finite-difference Γ-point phonons with their ground state (8 atoms, 150 k-points, spin-polarised): 10 min on 16 vCPUs (Intel Xeon).", "r²SCAN+U single point with Berry-phase polarisation, 25 runs (8 atoms, 180 k-points, spin-polarised): 9 to 37 s each on 16 vCPUs, summing to 7.0 min.", "HSE06 single point (8 atoms, 48 k-points, spin-polarised): 1.9 min on 16 vCPUs (Intel Xeon).", "HSE06 DFPT permittivity and Born charges with their ground state (8 atoms, 48 k-points, further k-points of its own for the field's response, spin-polarised): 4.1 min on 16 vCPUs (AMD EPYC).", "PBEsol+U single point, 4 runs (8 atoms, spin-polarised): from 7 s (48 k-points, light settings) to 11 s (100 k-points) on 4 vCPUs (AMD EPYC), summing to 36 s.", "PBEsol+U search for the lowest filling of the orbitals, 2 runs (8 atoms, 3×3×3 k-mesh, spin-polarised, light settings): 7 to 22 s each on 4 vCPUs (AMD EPYC).", "PBEsol+U relaxation, 2 runs (8 atoms, spin-polarised): 14 s (7×7×7 k-mesh, 2 steps) and 29 s (100 k-points, 13 steps) on 16 vCPUs (AMD EPYC).", "PBEsol+U single point with band energies, 2 runs (8 atoms, 7×7×7 k-mesh, spin-polarised): 14 s (bands at 31 k-points) and 15 s (bands at 259 k-points) on 16 vCPUs (AMD EPYC).", "PBEsol+U DFPT Γ-point phonons, permittivity and Born charges with their ground state (8 atoms, 5×5×5 k-mesh, 6×6×6 k-mesh for the field's response in a reduced basis, 640-point k-mesh for the sum of the electric susceptibility, spin-polarised): 3.2 min on 16 vCPUs (AMD EPYC).", "Together these used 7.5 vCPU-hours."]}}